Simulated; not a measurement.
{"formula": "Y2ZnS4", "space_group": "Pnma", "property": "point defect", "of": {"defect": "S on Zn's site"}, "method": {"name": "HSE06 supercell at one k-point, with the atoms held where r²SCAN left them after a search in PBEsol, and corrected for its size", "program": "VASP 6.6.1, with our DFT code for the band gap and the permittivities, and pydefect 0.10.1 for the correction", "known_error": "This sort of defect wasn't checked systematically, but donors' levels deeper than 0.1 eV were 0.3 eV from measured ones on average, and anion vacancies' 0.5 eV; it binds localised holes less deeply than our study in r²SCAN, by up to 2 eV in the widest gaps."}, "notes": ["Charges from +4 to −2 were calculated, in a supercell of 56 atoms whose images lie 10.1 Å apart. There, at one mean-value k-point, away from Γ, VASP relaxed 30 defect structures with PBEsol, and then, with r²SCAN, the best at each charge that the defect held. A relaxation stops, often at its first step in the second functional, once it is predicted to gain under 4 meV more in the first or 8 meV in the second, and that gain is counted. One that runs out of steps may have up to 50 meV left. The size correction (after Kumagai and Oba) uses a static permittivity of 11.8 to 14.0 by axis.", "VASP then ran HSE06 on six of the defect's structures and on the perfect cell, with the atoms held. Those are the states that were stable in r²SCAN or might become so, and the hybrid hasn't tested any other charge. The valence-band top is the perfect cell's highest level, moved by r²SCAN's step from its k-point to the true top, and the gap of 3.4 eV is HSE06's by our DFT code.", "Only the nearest neighbours are listed, so longer bonds may be left out.", "The remaining notes are on the crystal's structure and ground state.", "The gap in r²SCAN is typically 20 to 30% too narrow, by our tests."], "caution": "Some of these results are doubtful; see the notes after them.", "values": {"host_band_gap_eV": 3.38, "stable_charges": [2, 1, 0, -2], "transition_levels": [{"charges": "+2/+1", "above_valence_band_eV": 0.84, "below_conduction_band_eV": 2.55}, {"charges": "+1/0", "above_valence_band_eV": 0.9, "below_conduction_band_eV": 2.48}, {"charges": "0/-2", "above_valence_band_eV": 1.46, "below_conduction_band_eV": 1.93}]}, "structure": {"cell": {"a": 13.518, "b": 7.892, "c": 6.306}, "sites": [["Y", "4a", 0, 0, 0], ["Y", "4c", 0.2336, 0.25, 0.4947], ["Zn", "4c", 0.4081, 0.25, 0.912], ["S", "4c", 0.0687, 0.25, 0.7414], ["S", "4c", 0.4096, 0.25, 0.2738], ["S", "8d", 0.1679, 0.5158, 0.2463]], "relaxed_in": "r²SCAN", "starting_structure": "a calculated one from the Materials Project"}, "ground_state": {"method": "r²SCAN", "program": "our DFT code", "energy_above_hull_meV_per_atom": 17, "magnetic_order": "none"}, "notes_on_the_results": {"notes": ["As the Fermi level rises through the gap, the defect's charge goes from +2 to +1, then 0, then −2. (+2/+1) lies 0.84 eV above the valence-band top and 2.55 eV below the conduction-band bottom. (+1/0) lies 0.90 eV above the valence-band top and 2.48 eV below the conduction-band bottom. (0/−2) lies 1.46 eV above the valence-band top and 1.93 eV below the conduction-band bottom. It takes more than one electron at once (negative U), and there the charge −1 lies 0.26 eV higher.", "Counting from the valence-band top, the study from r²SCAN's energies, in the same gap, has (+2/+1) at 0.75 eV; (+1/0) at 0.98 eV; (0/−1) at 1.30 eV; (−1/−2) at 1.43 eV. That study's energy at a charge of −1 isn't plain r²SCAN's, whose self-interaction tends to spread a carrier. The trapped hole's energy is taken from its orbital, as calculated in the same structure without that carrier.", "At a charge of +2, it has 3 S at 2.08 to 2.12 Å, where Zn had 4 S at 2.28 to 2.38 Å (of which 1 S is now 3.79 Å away), and lies 1.4 Å off the site. At a charge of +1, with one unpaired electron and 66% of the atoms' spin on two S, it has 2 S at 2.07 Å, where Zn had 4 S at 2.28 to 2.38 Å (of which 2 S are now 2.60 to 3.68 Å away), and lies 1.3 Å off the site. At a charge of 0, it has 2 S at 2.15 Å, where Zn had 4 S at 2.28 to 2.38 Å (of which 2 S are now 2.70 to 3.45 Å away), and lies 0.9 Å off the site. At a charge of −2, it has 1 S at 2.10 Å, where Zn had 4 S at 2.28 to 2.38 Å (of which 3 S are now 3.09 to 3.56 Å away), and lies 1.6 Å off the site, and one S atom has moved 1.2 Å away from the defect's site.", "With self-interaction taken out, the study in r²SCAN traps a hole 1.43 eV from the valence-band top, at a charge of −1. Methods can differ by half an eV or more on such a carrier, even on one structure.", "The charge +1 is stable by only 0.03 eV, which is within this method's error, so it may not be stable at all. HSE06 often makes so wide a gap too narrow, by a few tenths of an eV or, in the widest, by over 2 eV, so levels may lie further from one edge or both than is given, and one just inside the true gap may be missed.", "The remaining notes are on the crystal's structure and ground state.", "Learned potentials relaxed some other structures of this formula and put them higher, and DFT didn't calculate them, so one may still be lower."]}, "run_times": {"this_property": ["Our DFT code, r²SCAN single point (28 atoms, 18 k-points): 12 s on 4 vCPUs (AMD EPYC 9R45).", "Our DFT code, HSE06 single point (28 atoms, 18 k-points): 1.9 min on 32 vCPUs (AMD EPYC).", "Our DFT code, r²SCAN single point with band energies (28 atoms, 32 k-points, bands at 4 k-points): 35 s on 4 vCPUs (Intel Xeon 6975P-C).", "Our DFT code, r²SCAN DFPT Γ-point phonons, permittivity and Born charges with their ground state (28 atoms, 24 k-points, further k-points of its own for the field's response): 6.5 min on 16 vCPUs (AMD EPYC).", "pydefect, finite-size charge corrections, 43 runs: 2 to 4 s each on 4 vCPUs, summing to 98 s.", "Its runs, timed or not, include those on the perfect crystal, and the semilocal search for the defect's structures."]}}